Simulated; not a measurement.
{"material": "amorphous Sr₀.₇Tb₀.₃O₁.₁₅ on 4H-SiC", "family": "amorphous insulators on GaN and silicon carbide", "design": {"channel": "4H-SiC", "host": "Sr", "guest": "Tb", "share": 0.3, "nitrogen": 0}, "what": "one cell of amorphous Sr₀.₇Tb₀.₃O₁.₁₅", "formula": "Sr32Tb14O53", "method": "Quenched from the melt with the learned potential PET-MAD, which also gave the vibrations, and relaxed with its cell in r²SCAN (our DFT code). The gap with vibrations is from one snapshot, so its difference from the gap at rest is noisy. A gap is at Γ. It passes over one filled level for every 20 anions, and up to as many empty ones that are spread over fewer than ten atoms. The optical permittivity is from r²SCAN in VASP.", "check_against_measurements": {"summary": "Barriers for holes were compared with 18 photoemission values from three groups, mostly of simple oxides on GaN. A change of insulator within one group's values was 0.63 eV off, against 1.03 eV for predicting no change, but among the metal oxides alone it was hardly better than predicting no change. Barriers for electrons failed the same check (1.6 eV off, no better than no change), and oxynitrides, the interface's own dipole and the other properties are unchecked.", "properties": {"barrier for holes": {"bar": "missed, with an error in a change of 0.63 eV, where 0.5 was allowed and predicting no change gives 1.03", "least_change_taken_as_resolved": "0.65 eV"}}, "failed": {"barrier for electrons": "an error in a change of 1.63 eV, against a bar of 0.50 and 1.60 for predicting no change"}}, "known_limit": "Against 12 measured cases on GaN and SiC, ten of this method's conduction edges were within about 0.8 eV, as often high as low. MgO's was about 3 eV too low, and that of an oxide of Al and Ti 1.5 eV too high. So a change in the barrier for electrons between insulators was no better than predicting none. Where our DFT code holds a lanthanide's 4f shell in the core, it uses pslibrary's PAW files with an added f projector. That projector was set by agreement with VASP, so a repeat in VASP isn't wholly independent.", "caveats": ["The learned potential treated Tb as Y. DFT has Tb with its 4f shell in the core, so the edges leave out any 4f levels.", "By our own rule, a cell is partly crystallised if its cations' strongest Bragg peak is over half a perfect crystal's. Glassy ones have 0.15 to 0.4 of it, and some lie between.", "The hybrid's gaps of these glasses can miss those of real films by about 2 eV either way. Silica's is 9.9 eV against a measured 8.9 (Afanas'ev and Stesmans, 2000), and MgO's barriers on GaN are 2.3 eV for holes and 0.1 for electrons, against a measured 1.2 and 2.8 (Supardan and colleagues, 2019)."], "quench_ps": 14.1, "partly_crystallised": false, "gap_ev": {"r2scan": 2.771, "hse06": 3.703, "dielectric_dependent_pbe0": 4.782, "dielectric_dependent_pbe0_with_vibrations": 4.608}, "cations": {"Sr": {"anions_around": 5.469, "median_bond_angstrom": 2.527}, "Tb": {"anions_around": 5.643, "median_bond_angstrom": 2.268}}, "largest_force_left_ev_angstrom": 0.053, "structure_from_learned_potential": {"lattice_angstrom": [[12.289, 0.0, 0.0], [0.0, 12.289, 0.0], [0.0, 0.0, 12.289]], "sites_fractional": [["Sr", 0.2021, 0.94, 0.1636], ["Sr", 0.0229, 0.4151, 0.9908], ["Sr", 0.7559, 0.4431, 0.0904], ["Sr", 0.648, 0.3017, 0.5097], ["Sr", 0.2337, 0.6123, 0.0059], ["O", 0.9189, 0.9569, 0.4641], ["O", 0.0701, 0.77, 0.5415], ["Sr", 0.4152, 0.0425, 0.4385], ["O", 0.3586, 0.7023, 0.5674], ["O", 0.6015, 0.3186, 0.1384], ["O", 0.2863, 0.1889, 0.4526], ["O", 0.1113, 0.7788, 0.0319], ["O", 0.8825, 0.6289, 0.255], ["Sr", 0.4779, 0.431, 0.996], ["Tb", 0.1494, 0.209, 0.331], ["O", 0.077, 0.2296, 0.9674], ["O", 0.1254, 0.6184, 0.3196], ["O", 0.9548, 0.021, 0.9583], ["Sr", 0.1652, 0.215, 0.6257], ["O", 0.5915, 0.8524, 0.0826], ["Tb", 0.0239, 0.7047, 0.1679], ["O", 0.2688, 0.2801, 0.189], ["Sr", 0.1121, 0.9516, 0.4267], ["O", 0.9157, 0.3653, 0.1645], ["Sr", 0.6136, 0.9099, 0.7293], ["O", 0.4832, 0.297, 0.6227], ["Sr", 0.7278, 0.6636, 0.8911], ["Sr", 0.9183, 0.8522, 0.6586], ["O", 0.4367, 0.5178, 0.8334], ["O", 0.0887, 0.5348, 0.1274], ["Tb", 0.4442, 0.242, 0.2021], ["O", 0.8202, 0.837, 0.8442], ["O", 0.7974, 0.7582, 0.5018], ["Tb", 0.0986, 0.0881, 0.8598], ["O", 0.8154, 0.2442, 0.9347], ["Sr", 0.9393, 0.1765, 0.0901], ["Sr", 0.5094, 0.8923, 0.2545], ["Tb", 0.2522, 0.2363, 0.9949], ["O", 0.7534, 0.3893, 0.6529], ["O", 0.6235, 0.0637, 0.8838], ["Sr", 0.5511, 0.71, 0.5083], ["O", 0.348, 0.8333, 0.0826], ["O", 0.0855, 0.9027, 0.7963], ["Tb", 0.7849, 0.3698, 0.8208], ["Sr", 0.4793, 0.6932, 0.098], ["Sr", 0.2626, 0.4653, 0.7791], ["Sr", 0.6725, 0.1416, 0.2775], ["O", 0.4336, 0.8829, 0.8202], ["Sr", 0.433, 0.6962, 0.7583], ["O", 0.3735, 0.5309, 0.1398], ["O", 0.2561, 0.1961, 0.8062], ["Sr", 0.5624, 0.467, 0.6963], ["O", 0.0589, 0.1488, 0.4735], ["O", 0.037, 0.8313, 0.2901], ["O", 0.5622, 0.916, 0.5265], ["O", 0.7838, 0.9972, 0.6453], ["O", 0.4419, 0.215, 0.0047], ["Sr", 0.8284, 0.0807, 0.8164], ["Sr", 0.7241, 0.7324, 0.2051], ["Tb", 0.6488, 0.206, 0.9967], ["O", 0.2359, 0.3916, 0.6011], ["O", 0.3318, 0.4868, 0.3808], ["O", 0.6178, 0.3449, 0.8715], ["O", 0.8805, 0.8131, 0.0953], ["O", 0.5038, 0.298, 0.3635], ["Sr", 0.9039, 0.9641, 0.2493], ["Sr", 0.1448, 0.5211, 0.4933], ["Sr", 0.2089, 0.7854, 0.6656], ["Tb", 0.9038, 0.114, 0.5459], ["O", 0.6062, 0.5091, 0.4878], ["O", 0.1135, 0.3797, 0.3445], ["O", 0.2378, 0.6671, 0.8161], ["Tb", 0.7323, 0.9339, 0.4737], ["O", 0.298, 0.9135, 0.3541], ["O", 0.5127, 0.7016, 0.3057], ["O", 0.2305, 0.414, 0.9634], ["O", 0.6282, 0.6678, 0.7135], ["O", 0.7109, 0.9269, 0.2977], ["Sr", 0.5196, 0.5006, 0.3089], ["Sr", 0.4573, 0.9812, 0.9916], ["Sr", 0.7406, 0.9393, 0.0177], ["Tb", 0.9764, 0.4768, 0.2869], ["O", 0.7545, 0.1418, 0.4519], ["O", 0.0685, 0.0812, 0.2364], ["O", 0.7526, 0.1073, 0.1113], ["O", 0.9897, 0.139, 0.7129], ["O", 0.9468, 0.5409, 0.4613], ["O", 0.6465, 0.5969, 0.0674], ["Sr", 0.4566, 0.2011, 0.7929], ["Sr", 0.2531, 0.8586, 0.9096], ["O", 0.8464, 0.5041, 0.9114], ["Sr", 0.3047, 0.7126, 0.3744], ["Tb", 0.9568, 0.7168, 0.417], ["Sr", 0.779, 0.5627, 0.5618], ["Tb", 0.3706, 0.3424, 0.4885], ["Tb", 0.9748, 0.8514, 0.9383], ["Tb", 0.2342, 0.464, 0.2303], ["O", 0.4828, 0.0824, 0.2489], ["O", 0.2319, 0.043, 0.9866]]}, "structure_after_r2scan": {"lattice_angstrom": [[12.347, 0.36, 0.194], [0.36, 12.259, -0.234], [0.194, -0.234, 12.231]], "sites_fractional": [["Sr", 0.1964, 0.9367, 0.1627], ["Sr", 0.0266, 0.4194, 0.9845], ["Sr", 0.746, 0.4215, 0.0595], ["Sr", 0.6373, 0.3186, 0.5116], ["Sr", 0.2482, 0.6044, 0.9962], ["O", 0.9172, 0.951, 0.4638], ["O", 0.0734, 0.7563, 0.539], ["Sr", 0.4085, 0.0377, 0.4423], ["O", 0.3714, 0.7111, 0.5604], ["O", 0.5788, 0.3175, 0.1412], ["O", 0.2804, 0.1966, 0.4573], ["O", 0.1259, 0.7784, 0.0294], ["O", 0.8902, 0.6504, 0.2599], ["Sr", 0.4578, 0.4092, 0.0002], ["Tb", 0.1427, 0.2116, 0.3389], ["O", 0.0786, 0.2319, 0.9713], ["O", 0.123, 0.6162, 0.3164], ["O", 0.9649, 0.0167, 0.97], ["Sr", 0.1374, 0.2347, 0.6331], ["O", 0.5959, 0.8405, 0.0709], ["Tb", 0.0322, 0.7061, 0.1651], ["O", 0.2641, 0.2793, 0.1875], ["Sr", 0.1099, 0.9518, 0.4294], ["O", 0.9084, 0.3796, 0.1534], ["Sr", 0.629, 0.8981, 0.7368], ["O", 0.4565, 0.3369, 0.6522], ["Sr", 0.7547, 0.6574, 0.8926], ["Sr", 0.9185, 0.8468, 0.6564], ["O", 0.4442, 0.56, 0.8825], ["O", 0.0971, 0.5335, 0.1176], ["Tb", 0.4374, 0.2399, 0.2175], ["O", 0.8336, 0.8363, 0.8422], ["O", 0.7879, 0.7673, 0.5145], ["Tb", 0.1089, 0.0834, 0.866], ["O", 0.8123, 0.2345, 0.9421], ["Sr", 0.9343, 0.183, 0.0941], ["Sr", 0.4811, 0.8783, 0.2336], ["Tb", 0.2518, 0.2312, 0.0053], ["O", 0.7446, 0.3878, 0.6541], ["O", 0.6361, 0.0477, 0.8903], ["Sr", 0.5588, 0.7162, 0.4936], ["O", 0.358, 0.8337, 0.0797], ["O", 0.0891, 0.9094, 0.7882], ["Tb", 0.8239, 0.3342, 0.7984], ["Sr", 0.4931, 0.6759, 0.0584], ["Sr", 0.2936, 0.47, 0.766], ["Sr", 0.6594, 0.1257, 0.2838], ["O", 0.4411, 0.8867, 0.8173], ["Sr", 0.4447, 0.7031, 0.7488], ["O", 0.3711, 0.5323, 0.1449], ["O", 0.2452, 0.1692, 0.7841], ["Sr", 0.5793, 0.4661, 0.746], ["O", 0.0519, 0.1468, 0.4825], ["O", 0.0467, 0.8382, 0.2853], ["O", 0.5592, 0.9285, 0.5397], ["O", 0.7885, 0.002, 0.6499], ["O", 0.4384, 0.2, 0.9867], ["Sr", 0.8342, 0.0655, 0.8288], ["Sr", 0.7218, 0.7303, 0.2035], ["Tb", 0.644, 0.2001, 0.9944], ["O", 0.2119, 0.4047, 0.6077], ["O", 0.3266, 0.4874, 0.386], ["O", 0.6311, 0.3475, 0.8858], ["O", 0.8904, 0.8075, 0.0881], ["O", 0.4963, 0.2904, 0.3772], ["Sr", 0.9052, 0.9684, 0.2489], ["Sr", 0.125, 0.5365, 0.4973], ["Sr", 0.2111, 0.786, 0.6591], ["Tb", 0.8888, 0.1194, 0.5511], ["O", 0.621, 0.5142, 0.4681], ["O", 0.1022, 0.384, 0.3457], ["O", 0.2446, 0.6683, 0.8031], ["Tb", 0.727, 0.9405, 0.4779], ["O", 0.2971, 0.9113, 0.3524], ["O", 0.5137, 0.6992, 0.3025], ["O", 0.2548, 0.4005, 0.9433], ["O", 0.641, 0.6659, 0.7261], ["O", 0.7145, 0.9253, 0.2982], ["Sr", 0.5176, 0.497, 0.3019], ["Sr", 0.4642, 0.9811, 0.9896], ["Sr", 0.7442, 0.9331, 0.0278], ["Tb", 0.9662, 0.4857, 0.2835], ["O", 0.7452, 0.1435, 0.455], ["O", 0.0649, 0.0867, 0.24], ["O", 0.7504, 0.1082, 0.1176], ["O", 0.9423, 0.1934, 0.7186], ["O", 0.9361, 0.5545, 0.4598], ["O", 0.673, 0.5979, 0.0638], ["Sr", 0.4356, 0.1789, 0.7782], ["Sr", 0.2651, 0.8534, 0.9084], ["O", 0.8653, 0.4819, 0.8845], ["Sr", 0.3076, 0.7061, 0.3727], ["Tb", 0.947, 0.7314, 0.4152], ["Sr", 0.7726, 0.566, 0.5709], ["Tb", 0.3565, 0.351, 0.4986], ["Tb", 0.9874, 0.8472, 0.9358], ["Tb", 0.2278, 0.4701, 0.2357], ["O", 0.474, 0.0742, 0.2478], ["O", 0.2326, 0.0412, 0.9847]]}, "run_times": ["r²SCAN and HSE06 on the channel's crystal in our DFT code (8 atoms): 8 s on 16 vCPUs (Intel Xeon).", "melt, quench and vibrations of the glass with PET-MAD, 6 runs (99 atoms): 1,376 to 3,976 s each on 4 vCPUs (AMD EPYC).", "r²SCAN relaxation of the glass in our DFT code, 6 runs (99 atoms): 229 to 599 s each on 16 vCPUs (Intel Xeon).", "levels of the glass in our DFT code, once with HSE06 and twice with dielectric-dependent PBE0, 6 runs (99 atoms): 344 to 666 s each on 16 vCPUs (Intel Xeon).", "melt and quench of the insulator on the channel with PET-MAD, 10 runs (266 atoms): 1,150 to 1,817 s each on 16 vCPUs (AMD EPYC).", "r²SCAN relaxation of the stack in our DFT code, 10 runs (362 atoms): 271 to 878 s each on 16 vCPUs (Intel Xeon)."]}